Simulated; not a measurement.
{"formula": "Zr5Pb3", "space_group": "P6_3/mcm", "property": "orbital make-up of the electronic states", "method": {"name": "r²SCAN, with Löwdin's projections of the states", "program": "our DFT code", "known_error": "In our tests on 61 crystals, our DFT code and VASP agreed within 0.05 eV on a centre and 1 point on a share nine times in ten, but another choice of orbitals often changes a share by 10 to 60% of itself, and typically moves a centre by 0.1 eV, or by 0.3 for an early metal's d and 0.7 for a metal's p."}, "notes": ["Our DFT code projects the states on free atoms' orbitals, made orthogonal by Löwdin's method, and our own script averages over energy, so counts and shares are approximate.", "A shell's centre is the mean energy of the middle 80% of its filled states, over all its element's atoms, and its marks are the means around their 10% and 90% points. Its count includes its share of the bonds, so a formally empty shell has one too.", "Energies are from the Fermi level, and states are counted down to −17 eV. A shell may have gaps between its marks, so its centre is a mean and needn't be a level. Weight in a distant band can pull a mark far out, and the centre too.", "Densities of states are of both spins, and are converged to about 5%, except beside narrow peaks and in dips. Those at the Fermi level are averaged over about 0.1 eV, so beside a steep edge they take in its tail.", "The rest of the states lies in shells that aren't named, such as most elements' outer s, or in no orbital, as between the atoms. Most metals' empty p shells aren't projected on, so their neighbours' counts and shares take in part of that weight.", "These states are calculated without spin–orbit coupling, which would split Pb 6p."], "structure": {"cell": {"a": 8.626, "c": 5.863}, "sites": [["Zr", "4d", "1/3", "2/3", 0], ["Zr", "6g", 0.2478, 0, 0.25], ["Pb", "6g", 0.6099, 0, 0.25]], "relaxed_in": "r²SCAN", "starting_structure": "a measured one from the Crystallography Open Database"}, "values": {"filled_shells": {"Zr 4d": {"electrons_per_atom": 3.1, "centre_eV": -1.67, "lower_mark_eV": -4.9, "upper_mark_eV": -0.4}, "Pb 6s": {"electrons_per_atom": 1.4, "centre_eV": -9.43, "lower_mark_eV": -10.3, "upper_mark_eV": -7.2}, "Pb 6p": {"electrons_per_atom": 3.0, "centre_eV": -2.79, "lower_mark_eV": -4.6, "upper_mark_eV": -1.4}}, "states_at_the_fermi_level_per_eV_per_atom": 0.55, "mean_states_per_eV_per_atom_in_ranges_from_the_fermi_level": {"−1.5 to 0 eV": 0.8, "−0.3 to 0 eV": 0.47, "0 to 0.3 eV": 0.68, "0 to 1.5 eV": 0.73}, "shares_at_the_fermi_level_percent": {"Zr 4d": 90, "Pb 6p": 5, "the rest": 5}, "states_at_the_fermi_level_per_eV_per_atom_of_its_element": {"Zr 4d": 0.79, "Pb 6s": 0.005, "Pb 6p": 0.075}}, "ground_state": {"method": "r²SCAN", "program": "our DFT code", "energy_above_hull_meV_per_atom": 0, "magnetic_order": "none"}, "notes_on_the_results": {"notes": ["Within 1.5 eV of the Fermi level the density of states, per eV and atom and averaged over about 0.1 eV, is highest (1.31) at −1.15 eV. It stays above half of that from −1.98 to −0.58 eV, which reaches beyond those 1.5 eV. Within 1.5 eV of the Fermi level it is lowest (0.44) at −0.15 eV."]}, "run_times": {"this_property": ["Our DFT code, r²SCAN single point with density of states (16 atoms, 150 k-points, 891-point k-mesh for the density of states): 38 s on 16 vCPUs (AMD EPYC)."]}}